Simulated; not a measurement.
{"formula": "Ba3O2(AsO4)", "space_group": "Cmc2_1", "property": "magnetic ground state among collinear orders", "method": {"name": "r²SCAN", "program": "dft", "known_error": "On insulators without a U in our tests, it told rightly whether a magnet has a net moment or is an antiferromagnet in 124 of 135, missed measured ordered moments by 0.4 μB on average, and gave an order to 9 of 22 that really have none. Its competing phases and elements may have used any of our builds. Put on one zero, their energies agreed within 0.13 meV per atom in nine of ten, but about one magnetic run in fifty ended in another state."}, "notes": ["The moments are spins alone, and a site's is that within a sphere whose radius is about 0.4 of its atom's shortest bond.", "A label such as O4 counts that element's sites, in the structure's order.", "Where the moments lie on non-metals, the gap in r²SCAN can be far narrower than a hybrid functional's."], "caution": "Some of these results are doubtful; see the notes after them.", "structure": {"cell": {"a": 10.492, "b": 13.189, "c": 5.725}, "sites": [["Ba", "4a", 0, 0.1066, 0], ["Ba", "8b", 0.1949, 0.3903, 0.0291], ["As", "4a", 0, 0.3055, 0.5676], ["O", "4a", 0, 0.2949, 0.2725], ["O", "4a", 0, 0.4283, 0.6595], ["O", "8b", 0.131, 0.248, 0.6826], ["O", "8b", 0.161, 0.0073, 0.2672]], "relaxed_in": "r²SCAN", "starting_structure": "a calculated one from the Alexandria database"}, "values": {"magnetic_order": "ferromagnetic", "kind_of_order_is_decided_in_this_method": false, "net_moment_μB_per_formula_unit": 1.0, "magnetisation_T": 0.059, "site_moments_μB": {"O4": 0.5}, "list_of_orders": [{"order": "parallel spins", "energy_meV_per_magnetic_atom": 0}, {"order": "spins opposed in none of the O4–O4 pairs at 2.87 Å, none at 3.37 Å and half at 6.85 Å", "energy_meV_per_magnetic_atom": 0.0}, {"order": "spins opposed in none of the O4–O4 pairs at 2.87 Å, none at 3.37 Å and all at 6.85 Å", "energy_meV_per_magnetic_atom": 0.0}, {"order": "spins opposed in none of the O4–O4 pairs at 2.87 Å, all at 3.37 Å and all at 6.85 Å", "energy_meV_per_magnetic_atom": 2.2}, {"order": "spins opposed in all of the O4–O4 pairs at 2.87 Å, none at 3.37 Å and none at 6.85 Å (0.3 μB on O)", "energy_meV_per_magnetic_atom": 131}]}, "ground_state": {"method": "r²SCAN", "program": "dft", "energy_above_hull_meV_per_atom": 103}, "notes_on_the_results": {"notes": ["By their coarse meshes of k-points, the list's energies can be several meV off.", "The magnetic order is undecided, since the lowest states are too close to rank with confidence. One of them has opposed spins and no net moment, and the values are for another.", "This is the lowest state found from 17 collinear starts. The list's distances and energies, per magnetic atom, are from rougher runs with fewer k-points, on the structure to which parallel spins first relaxed. With the two compared states relaxed and with the full k-points, the best other state (spins opposed in half of the pairs at 2.87 Å, none at 3.37 Å and half at 6.85 Å) lies within 0.1 meV per magnetic atom of it. The list leaves out further states, from +2.3 up. The atoms that count as magnetic here are 1/3 of the O.", "Parallel spins gain 10.4 meV per magnetic atom by a distortion that changes the crystal's symmetry, to which an opposed order led, and the comparison allows for that.", "A distortion to a lower symmetry strains the crystal by up to 0.4% and shifts atoms by up to 0.10 Å, which is averaged out in the structure that is given."]}}